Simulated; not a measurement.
{"reaction": "PMe2(CF3) → PMe2 + CF3", "what": "Loss of CF3 from dimethyl(trifluoromethyl)phosphine as a radical, in the gas", "ligands": {"Me": "methyl", "CF3": "trifluoromethyl"}, "about": "Each species is calculated as one uncharged molecule in vacuum, in its lowest form found, whatever its form in a real solid, liquid or vapour. Molecules are chosen to fill series, and some have never been made.", "series": ["Loss of CF3 from MMe2(CF3) as a radical, in the gas", "Loss of X from PMe2X as a radical, in the gas", "Loss of CF3 from P(CF3)Z2 as a radical, in the gas"], "method": {"program": "The DFT code, in Gaussian basis sets, with all electrons and scalar relativity (X2C).", "structures": "Shapes, conformers and spins were searched with the learned potential OrbMol-v2. The lowest few of each spin were then relaxed in PBE0-D3(BJ), which also gave the harmonic vibrations. That used x2c-TZVPPall on C and H, and the energies' basis on other atoms.", "energies": "Single points on those structures, each with a search for lower electronic states, in x2c-TZVPPall (quadruple zeta from K on) with added diffuse functions, and with no counterpoise correction. Open shells are unrestricted, and so is a singlet where that lowers it. Each species has the spin that is lowest in ωB97M-V, which is the main method. ωB97M(2) is a double hybrid.", "CCSD(T)": "On restricted Hartree–Fock orbitals, in x2c-TZVPPall, plus MP2's change on going to x2c-QZVPPall with added diffuse functions. Hf to Hg instead have cc-pwCVTZ-PP and cc-pwCVQZ-PP, with core potentials. The valence is correlated, with any shells just under it, and the rest is frozen. It isn't extrapolated to a complete basis.", "thermal_terms": "An ideal gas at 1 bar, of rigid rotors with PBE0-D3(BJ)'s unscaled harmonic vibrations. The entropy of modes under about 100 cm⁻¹ is damped by Grimme's formula. Only one conformer counts, so entropies and free energies of floppy molecules are rough. All the methods share these terms, and the spin–orbit shift.", "charges_and_bond_orders": "Intrinsic charges and spin populations come from the DFT code's own form of intrinsic atomic orbitals, and bond orders are Wiberg–Mayer indices in similar orbitals.", "spin_orbit_coupling": "Only degenerate radicals' first-order lowering is counted, from their PBE0 orbitals, or for a free atom from the DFT code's built-in PBE atom."}, "check_against_measurements": "On 36 measured main-group bond enthalpies (nearly all to H, halogens or alkyls, and none of them to Ga or In), ωB97M-V is off by a mean of 10 kJ/mol (3.1%), and passes the marks that were set beforehand. Its changes between like molecules are 18% off, and 40 of the 40 clear ones have the right sign. The other methods' mean errors are PBE0-D3(BJ) 4.7% on 39, r²SCAN-D4 5.4% on 39, ωB97M(2) 3.3%, CCSD(T) 3.3% on 38. Cases that the two ωB97M functionals were probably fitted to don't count for those.", "check_of_the_search": "Of 139 random reactions that were searched again, with 2.5 times the effort and other random starts, 0 of 263 species and 2 of 32 saddles came out over 4 kJ/mol lower. The largest fall in a barrier was 41 kJ/mol (13%). The reaction enthalpies moved by a mean of 0.1 kJ/mol (0.04%). That leaves out 1 whose repeat hadn't ended.", "products_less_reactants": {"enthalpy_at_298_K_kJ_per_mol": {"ωB97M-V": 327.9, "PBE0-D3(BJ)": 300.0, "r²SCAN-D4": 292.0, "ωB97M(2)": 324.8, "CCSD(T)": 317.8}, "agreement": "The 5 values agree on its sign. They span 36 kJ/mol, or 11% of ωB97M-V's.", "its_parts_kJ_per_mol": {"ωB97M-V electronic energy": 337.1, "spin–orbit shift": 0.0, "PBE0-D3(BJ) zero-point energy": -11.5, "heating to 298 K": 2.3}, "PBE0-D3(BJ)_entropy_at_298_K_J_per_mol_K": 184, "ωB97M-V_Gibbs_energy_at_1_bar_kJ_per_mol": {"298 K": 273, "500 K": 235, "700 K": 199}, "D3(BJ)_dispersion's_part_of_PBE0's_value_kJ_per_mol": 9.0}, "the_broken_bond_in_PBE0-D3(BJ)": {"ligand": "CF3", "distances_Å": {"P–C": 1.881}, "bond_order": 0.89, "relaxed_force_constant_N_per_m": 267, "ligand's_intrinsic_charge_e": -0.23, "ligand's_Bader_charge_e": -0.63, "electronic_energy_to_part_the_unrelaxed_fragments_kJ_per_mol": 331, "their_relaxation_afterwards_kJ_per_mol": {"the rest": -3, "the ligand": -19}}, "ceilings_on_the_rate": {"method": "A rough ceiling, as no path was searched: the equilibrium constant, times the rate at which the two products would rejoin if every collision of hard spheres 5 Å across did so, and at most kT/h. A barrier to rejoining, a change of spin or the need to line up makes the real rate lower, perhaps by powers of ten. It's the forward rate alone, in the high-pressure limit, so a small molecule at a reactor's pressure can be far slower, and a surface far faster. The rates aren't checked against measurements, and an error of 10 kJ/mol changes one 8-fold at 300 °C. The methods share their entropies, whose error can be tenfold too, and isn't in the spread.", "200 °C": {"log10_of_the_rate_per_s": {"ωB97M-V": -16.7, "PBE0-D3(BJ)": -13.6, "r²SCAN-D4": -12.8, "ωB97M(2)": -16.4, "CCSD(T)": -15.6}, "spread_across_methods_in_powers_of_ten": 4.0, "in_ωB97M-V": {"set_by": "the products' parting", "ΔH_kJ_per_mol": 326, "log10_of_the_prefactor_of_exp(−ΔH/RT)_per_s": 19.3}}, "300 °C": {"log10_of_the_rate_per_s": {"ωB97M-V": -10.4, "PBE0-D3(BJ)": -7.9, "r²SCAN-D4": -7.2, "ωB97M(2)": -10.2, "CCSD(T)": -9.5}, "spread_across_methods_in_powers_of_ten": 3.3, "in_ωB97M-V": {"set_by": "the products' parting", "ΔH_kJ_per_mol": 325, "log10_of_the_prefactor_of_exp(−ΔH/RT)_per_s": 19.1}}, "400 °C": {"log10_of_the_rate_per_s": {"ωB97M-V": -6.1, "PBE0-D3(BJ)": -3.9, "r²SCAN-D4": -3.3, "ωB97M(2)": -5.8, "CCSD(T)": -5.3}, "spread_across_methods_in_powers_of_ten": 2.8, "in_ωB97M-V": {"set_by": "the products' parting", "ΔH_kJ_per_mol": 323, "log10_of_the_prefactor_of_exp(−ΔH/RT)_per_s": 19.0}}}, "species": [{"species": "PMe2(CF3)", "name": "dimethyl(trifluoromethyl)phosphine", "formula": "C3H6F3P", "spin": "singlet", "starts_relaxed": {"by the learned potential": 16, "by DFT, until clearly higher": 2}, "in_PBE0-D3(BJ)": {"bonds_to_the_centre": [{"ligand": "Me", "count": 2, "distances_Å": {"P–C": 1.835}, "bond_order": 0.99, "relaxed_force_constant_N_per_m": 293, "ligand's_intrinsic_charge_e": -0.16}, {"ligand": "CF3", "count": 1, "distances_Å": {"P–C": 1.881}, "bond_order": 0.89, "relaxed_force_constant_N_per_m": 267, "ligand's_intrinsic_charge_e": -0.23}], "angles_degrees": {"C–P–C": [97, 101]}, "centre's_charge_e": {"intrinsic": 0.54, "Bader": 1.56}, "dipole_moment_D": 2.69, "highest_filled_level_eV": -7.35, "orbital_gap_eV": 7.06, "zero_point_energy_kJ_per_mol": 236.9, "entropy_at_298_K_J_per_mol_K": 374, "strongest_harmonic_infrared_bands_[cm⁻¹,km/mol]": [[915, 36], [1138, 209], [1153, 204], [1185, 240], [1468, 24]], "atoms_Å": "P 0.000 0.000 0.000; C 0.394 -0.678 -1.659; H 0.599 0.142 -2.347; H -0.406 -1.301 -2.060; H 1.303 -1.275 -1.571; C -0.631 -1.501 0.847; H 0.222 -2.143 1.072; H -1.094 -1.217 1.792; H -1.347 -2.056 0.241; F -2.521 -0.088 -1.060; C -1.669 0.747 -0.438; F -2.295 1.177 0.669; F -1.511 1.806 -1.247"}}, {"species": "PMe2", "name": "dimethylphosphorus", "formula": "C2H6P", "spin": "doublet", "⟨S²⟩_in_ωB97M-V": 0.753, "starts_relaxed": {"by the learned potential": 16, "by DFT, until clearly higher": 1}, "in_PBE0-D3(BJ)": {"bonds_to_the_centre": [{"ligand": "Me", "count": 2, "distances_Å": {"P–C": 1.839}, "bond_order": 1.02, "relaxed_force_constant_N_per_m": 285, "ligand's_intrinsic_charge_e": -0.17}], "angles_degrees": {"C–P–C": [98]}, "centre's_charge_e": {"intrinsic": 0.34, "Bader": 1.01}, "centre's_intrinsic_spin_population": 0.97, "dipole_moment_D": 1.52, "highest_filled_level_eV": -5.94, "orbital_gap_eV": 3.81, "zero_point_energy_kJ_per_mol": 193.1, "entropy_at_298_K_J_per_mol_K": 293, "strongest_harmonic_infrared_bands_[cm⁻¹,km/mol]": [[718, 21], [967, 27], [1459, 22], [3030, 22], [3103, 15]], "atoms_Å": "P 0.000 0.000 0.000; C 0.549 -0.385 -1.713; H -0.306 -0.633 -2.349; H 1.062 0.476 -2.142; H 1.233 -1.237 -1.720; C -0.792 -1.613 0.393; H -1.197 -1.593 1.405; H -0.068 -2.429 0.323; H -1.608 -1.826 -0.304"}}, {"species": "CF3", "name": "trifluoromethyl radical", "formula": "CF3", "smiles": "F[C](F)F", "spin": "doublet", "⟨S²⟩_in_ωB97M-V": 0.752}], "run_times": ["search over shapes, conformers and spins, with the learned potential OrbMol-v2, 3 runs (4 to 13 atoms): 13 to 20 s each on 4 vCPUs (AMD EPYC).", "PBE0-D3(BJ) relaxations and vibrations, in the DFT code, 3 runs (4 to 13 atoms): 25 to 137 s each on 4 vCPUs (AMD EPYC).", "single points in four functionals, with PBE0's charges and bond orders, in the DFT code, 3 runs (4 to 13 atoms): 10 to 95 s each on 4 vCPUs (AMD EPYC).", "CCSD(T) in a triple-zeta basis, and MP2 in a quadruple-zeta one, in the DFT code (13 atoms): 77 s on 16 vCPUs (AMD EPYC).", "CCSD(T) in a triple-zeta basis, and MP2 in a quadruple-zeta one, in the DFT code (9 atoms): 36 s on 8 vCPUs (AMD EPYC).", "CCSD(T) in a triple-zeta basis, and MP2 in a quadruple-zeta one, in the DFT code (4 atoms): 17 s on 4 vCPUs (AMD EPYC).", "PBE0-D3(BJ) single points of the two unrelaxed fragments, in the DFT code (9 atoms): 7 s on 4 vCPUs (AMD EPYC)."]}